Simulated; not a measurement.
{"formula": "Mn5Rh6In", "space_group": "Immm", "property": "Bader charges", "method": {"name": "r²SCAN, with Bader's analysis of the density", "program": "our DFT code", "known_error": "In our tests on over 100 crystals, our DFT code's and VASP's mean charges of an element differed by 0.01 e in the median, and by about 0.3 e at most, in perchlorates, where our DFT code's match a calculation with all the electrons."}, "notes": ["A Bader charge is not an oxidation state: in a salt it's usually smaller, and in an alloy it also counts how the atoms share the space.", "Our own script averages the atoms' charges, and gives any maximum of the density on a bond between two like atoms of a non-metal or metalloid to those atoms.", "Electrons between the atoms, as in an electride, count as an atom's unless the density has a maximum there.", "The remaining notes are on the crystal's structure and ground state.", "r²SCAN can give a metal moments that are too large, or that the real one lacks, and can choose the wrong order.", "r²SCAN's large moments on Mn made several metals' volumes over 5% too large in our tests."], "values": {"mean_charges_e": {"Mn": 0.83, "Rh": -0.79, "In": 0.62}, "mean_basin_volumes_Å3": {"Mn": 10.6, "Rh": 17.7, "In": 14.3}}, "structure": {"cell": {"a": 4.292, "b": 6.233, "c": 12.945}, "sites": [["Mn", "2a", 0, 0, 0], ["Mn", "4i", 0, 0, 0.3346], ["Mn", "4j", 0.5, 0, 0.1675], ["Rh", "4h", 0, 0.2602, 0.5], ["Rh", "8l", 0, 0.243, 0.1705], ["In", "2d", 0.5, 0, 0.5]], "relaxed_in": "r²SCAN", "starting_structure": "a calculated one from the Alexandria database"}, "ground_state": {"method": "r²SCAN", "program": "our DFT code", "energy_above_hull_meV_per_atom": 6, "magnetic_order": "antiferromagnetic"}, "run_times": {"this_property": ["Our DFT code, r²SCAN single point with Bader charges (24 atoms, 270 k-points, spin-polarised): 2.0 min on 16 vCPUs (Intel Xeon)."]}}